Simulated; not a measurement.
{"formula": "Bi25TiO39", "space_group": "P1", "property": "Bader charges", "method": {"name": "r²SCAN+U (U = 1.4 eV on Ti), with Bader's analysis of the density", "program": "our DFT code", "known_error": "In our tests on over 100 crystals, our DFT code's and VASP's mean charges of an element differed by 0.01 e in the median, and by about 0.3 e at most, in perchlorates, where our DFT code's match a calculation with all the electrons."}, "notes": ["Sites are numbered by element in the order of the structure's list, and are given only where an element's atoms differ by 0.05 e or more.", "A Bader charge is not an oxidation state: in a salt it's usually smaller, and in an alloy it also counts how the atoms share the space.", "Our own script averages the atoms' charges, and gives any maximum of the density on a bond between two like atoms of a non-metal or metalloid to those atoms.", "Electrons between the atoms, as in an electride, count as an atom's unless the density has a maximum there.", "The values leave out spin–orbit coupling."], "caution": "The crystal's structure or ground state is in some doubt; see the notes after the results.", "values": {"mean_charges_e": {"Bi": 1.85, "Ti": 2.23, "O": -1.24}, "charges_of_unlike_sites_e": {"Bi1": 1.87, "Bi2": 1.87, "Bi3": 1.87, "Bi4": 1.84, "Bi5": 1.86, "Bi6": 1.87, "Bi7": 1.87, "Bi8": 1.85, "Bi9": 1.79, "Bi10": 1.85, "Bi11": 1.87, "Bi12": 1.84, "Bi13": 1.87, "Bi14": 1.87, "Bi15": 1.85, "Bi16": 1.88, "Bi17": 1.86, "Bi18": 1.79, "Bi19": 1.64, "Bi20": 1.78, "Bi21": 1.87, "Bi22": 1.87, "Bi23": 1.87, "Bi24": 1.86, "Bi25": 1.87, "O1": -1.24, "O2": -1.21, "O3": -1.28, "O4": -1.27, "O5": -1.23, "O6": -1.24, "O7": -1.23, "O8": -1.23, "O9": -1.25, "O10": -1.23, "O11": -1.28, "O12": -1.23, "O13": -1.24, "O14": -1.23, "O15": -1.26, "O16": -1.25, "O17": -1.25, "O18": -1.28, "O19": -1.23, "O20": -1.24, "O21": -1.24, "O22": -1.23, "O23": -1.25, "O24": -1.23, "O25": -1.23, "O26": -1.24, "O27": -1.26, "O28": -1.23, "O29": -1.25, "O30": -1.21, "O31": -1.24, "O32": -1.21, "O33": -1.23, "O34": -1.25, "O35": -1.25, "O36": -1.24, "O37": -1.23, "O38": -1.25, "O39": -1.23}, "mean_basin_volumes_Å3": {"Bi": 20.4, "Ti": 8.0, "O": 14.4}}, "structure": {"cell": {"a": 8.909, "b": 8.923, "c": 14.449, "alpha": 90.44, "beta": 90.34, "gamma": 109.71}, "sites": [["Bi", "1a", 0, 0, 0], ["Bi", "1a", -0.0019, 0.3501, 0.5143], ["Bi", "1a", 0.0425, 0.6961, 0.6658], ["Bi", "1a", 0.0959, 0.6374, 0.9165], ["Bi", "1a", 0.1574, 0.8446, 0.1875], ["Bi", "1a", 0.2143, 0.2024, 0.3424], ["Bi", "1a", 0.2558, 0.7659, 0.4358], ["Bi", "1a", 0.2984, 0.4466, 0.7537], ["Bi", "1a", 0.3246, 0.3794, 0.0095], ["Bi", "1a", 0.3521, 0.0641, 0.8396], ["Bi", "1a", 0.4224, 0.6042, 0.2429], ["Bi", "1a", 0.4951, 0.8429, 0.0167], ["Bi", "1a", 0.4964, 0.8645, 0.6579], ["Bi", "1a", 0.506, 0.5159, 0.4958], ["Bi", "1a", 0.5328, 0.1885, 0.1709], ["Bi", "1a", 0.5946, 0.1382, 0.4192], ["Bi", "1a", 0.6678, 0.3504, 0.6885], ["Bi", "1a", 0.7087, 0.7121, 0.8291], ["Bi", "1a", 0.7485, 0.5932, 0.0746], ["Bi", "1a", 0.7642, 0.2524, 0.9343], ["Bi", "1a", 0.7907, 0.9398, 0.2563], ["Bi", "1a", 0.8476, 0.562, 0.3361], ["Bi", "1a", 0.848, 0.8944, 0.5082], ["Bi", "1a", 0.9375, 0.1122, 0.737], ["Bi", "1a", 0.9918, 0.3487, 0.1675], ["Ti", "1a", 0.267, 0.1175, 0.5892], ["O", "1a", 0.0208, 0.6237, 0.4605], ["O", "1a", 0.0792, 0.3201, 0.0349], ["O", "1a", 0.1558, 0.0221, 0.692], ["O", "1a", 0.1647, 0.0185, 0.4849], ["O", "1a", 0.1898, 0.6908, 0.7786], ["O", "1a", 0.1964, 0.1618, 0.9036], ["O", "1a", 0.2063, 0.6772, 0.2707], ["O", "1a", 0.2634, 0.847, 0.9697], ["O", "1a", 0.2694, 0.7342, 0.5912], ["O", "1a", 0.2791, 0.368, 0.2215], ["O", "1a", 0.2809, 0.3268, 0.5914], ["O", "1a", 0.3163, 0.0491, 0.2799], ["O", "1a", 0.3296, 0.5366, 0.9018], ["O", "1a", 0.328, 0.5555, 0.4155], ["O", "1a", 0.3888, 0.6147, 0.0907], ["O", "1a", 0.4602, 0.31, 0.4001], ["O", "1a", 0.4619, 0.3114, 0.785], ["O", "1a", 0.4688, 0.1043, 0.5958], ["O", "1a", 0.471, 0.9353, 0.1467], ["O", "1a", 0.5088, 0.6217, 0.7121], ["O", "1a", 0.5219, 0.127, 0.9569], ["O", "1a", 0.589, 0.8267, 0.5317], ["O", "1a", 0.6606, 0.5223, 0.2057], ["O", "1a", 0.688, 0.1849, 0.279], ["O", "1a", 0.6977, 0.6631, 0.4021], ["O", "1a", 0.7146, 0.1798, 0.7709], ["O", "1a", 0.7639, 0.2405, 0.0914], ["O", "1a", 0.7633, 0.3468, 0.4714], ["O", "1a", 0.7808, 0.8345, 0.0921], ["O", "1a", 0.7931, 0.8719, 0.72], ["O", "1a", 0.812, 0.5491, 0.7793], ["O", "1a", 0.8244, 0.0454, 0.9175], ["O", "1a", 0.8324, 0.0431, 0.4009], ["O", "1a", 0.884, 0.1191, 0.591], ["O", "1a", 0.9526, 0.8003, 0.9041], ["O", "1a", 0.9601, 0.8102, 0.2868], ["O", "1a", 0.9727, 0.4384, 0.646], ["O", "1a", 0.9832, 0.6141, 0.1026], ["O", "1a", 0.997, 0.1116, 0.2093]], "relaxed_in": "r²SCAN+U (U = 1.4 eV on Ti)", "starting_structure": "a guess, made by putting other elements into another crystal's structure, and relaxing or resizing it with learned potentials"}, "ground_state": {"method": "r²SCAN+U", "program": "our DFT code", "energy_above_hull_meV_per_atom": 23, "magnetic_order": "none"}, "notes_on_the_results": {"notes": ["The remaining notes are on the crystal's structure and ground state.", "The ground state's Fermi level lies about 0.2 eV above a gap of about 2.8 eV, with 1 electron between them for every 65 atoms. A functional without exact exchange, or a high symmetry, can spread out a carrier that the real crystal traps.", "The crystal comes out as a metal with its U, which suits insulators: a U favours moments, and an order of charges or orbitals that would open a gap can be missed."]}, "run_times": {"this_property": ["Our DFT code, r²SCAN+U single point with Bader charges (65 atoms, 90 k-points): 7.2 min on 32 vCPUs (Intel Xeon)."]}}